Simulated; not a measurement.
{"formula": "ScAl3N4", "space_group": "Cm", "property": "point defect", "of": {"defect": "N on Al's site", "site": ["Al", "2a", 0.4946, 0, 0.4882]}, "method": {"name": "r²SCAN supercell at one k-point, searched from several starting structures in PBEsol, relaxed in VASP, given its energies by single points in our DFT code, corrected for its size, and set against HSE06's band edges", "program": "VASP 6.6.1 for the supercells' structures, with our DFT code for their energies, our DFT code for the band edges and the permittivity, and pydefect 0.10.1 for the correction", "known_error": "This sort of defect wasn't checked systematically, but donors' levels deeper than 0.1 eV were 0.4 eV from measured ones on average, and anion vacancies' 0.6 eV; formation energies were 0.5 eV off for Schottky and Frenkel pairs, nearly all in halides, and a like calculation of neutral oxygen vacancies was 0.8 eV off. All those tests but the oxygen vacancies' had VASP's energies for the supercells, and not our DFT code's. The cells weren't relaxed again in our DFT code, which would usually change the energies only slightly. A capture's relaxation and emission peak are more sensitive to that."}, "notes": ["The remaining notes are on the crystal's structure and ground state.", "The gap in r²SCAN is typically 20 to 30% too narrow, by our tests."], "caution": "Some of these results are doubtful; see the notes after them.", "structure": {"cell": {"a": 11.564, "b": 3.205, "c": 5.596, "beta": 118.94}, "sites": [["Sc", "2a", 0, 0, 0], ["Al", "2a", 0.2402, 0, 0.8994], ["Al", "2a", 0.4946, 0, 0.4882], ["Al", "2a", 0.7479, 0, 0.4151], ["N", "2a", 0.052, 0, 0.6956], ["N", "2a", 0.3007, 0, 0.2941], ["N", "2a", 0.5628, 0, 0.2479], ["N", "2a", 0.7946, 0, 0.7943]], "relaxed_in": "r²SCAN", "starting_structure": "an ordered model of a disordered alloy, made by putting other elements into a structure from the Materials Project or the Crystallography Open Database and relaxing it with the learned potential PET-OMat"}, "values": {"host_band_gap_eV": 5.03, "stable_charges": null, "transition_levels": [{"charges": "+2/0", "above_valence_band_eV": 1.65, "below_conduction_band_eV": 3.38}, {"charges": "0/-1", "above_valence_band_eV": 2.94, "below_conduction_band_eV": 2.09}, {"charges": "-1/-2", "above_valence_band_eV": null, "below_conduction_band_eV": null}, {"charges": "-2/-3", "above_valence_band_eV": null, "below_conduction_band_eV": null}, {"charges": "-3/-4", "above_valence_band_eV": 4.59, "below_conduction_band_eV": 0.44}], "formation_energy_with_fermi_level_at_valence_band_top_eV": {"+2": 3.45, "+1": 5.33, "0": 6.75, "-1": 9.69, "-2": null, "-3": 17.11, "-4": 21.7}, "formation_energy_with_fermi_level_in_mid_gap_eV": 6.75, "growth_for_these_energies": {"favours_the_defect": "most", "chemical_potentials_from_elements_at_0_K_eV": {"N": -1.03, "Al": -2.23}, "in_equilibrium_with": ["the phases into which the crystal would decompose, in its place", "N₂ gas at 1000 K and 1 bar", "solid ScN from the Materials Project"]}, "opposite_growth": {"chemical_potentials_from_elements_at_0_K_eV": {"N": -3.06, "Al": -0.21}, "in_equilibrium_with": ["the phases into which the crystal would decompose, in its place", "solid AlN from the Materials Project", "solid ScAl₃ from the Materials Project"], "adds_to_formation_energy_eV": 4.05}, "unpaired_electrons": {"+2": 0, "0": 0, "-1": 1, "-2": 0, "-3": 1, "-4": 0}, "capture_of_a_carrier": {"charge_before": -1, "captures": "hole", "zero_phonon_line_eV": 2.94, "relaxation_energy_eV": 0.72, "mean_phonon_energy_meV": 91, "huang_rhys_factor": 7.9, "classical_barrier_to_nonradiative_capture_eV": 1.69, "emission_peak_if_radiative_eV": 2.21, "emission_width_at_300_K_eV": 0.62}}, "ground_state": {"method": "r²SCAN", "program": "our DFT code", "energy_above_hull_meV_per_atom": 157, "magnetic_order": "none"}, "notes_on_the_results": {"notes": ["Charges from +2 to −4 were calculated, in a supercell of 72 atoms whose images lie 9.6 Å apart. There, at one mean-value k-point, away from Γ, VASP relaxed 28 defect structures with PBEsol, and then, with r²SCAN, the best at each charge that the defect held. A relaxation stops, often at its first step in the second functional, once it is predicted to gain under 4 meV more in the first or 8 meV in the second, and that gain is counted. One that runs out of steps may have up to 50 meV left. The size correction (after Kumagai and Oba) uses a static permittivity of 9.0 to 10.9 by axis. Of three sites it is on the one that is lowest at a charge of +2, by 0.59 and 1.12 eV in PBEsol. Its other charges were started only there, and on another site its levels may differ.", "Aligned by the mean electrostatic potential, HSE06's valence-band top lies 0.70 eV below r²SCAN's, and its conduction-band bottom 0.05 eV above r²SCAN's, whose gap is 4.28 eV with the supercell's settings. Unless it is said below, a deep level stays put while those edges move, so its depth changes by that edge's shift.", "The formation energies and levels are from single points in our DFT code with r²SCAN, at the same k-point, on the structures that VASP relaxed: the perfect cell's and the defect's at charges of +2, +1, 0, −1, −2, −3 and −4. The elements' energies are our DFT code's too, as the chemical potentials are. The structures, the spins, the orbitals that decide which states count and the relaxation that follows a capture are VASP's. So are r²SCAN's own gap and band edges above, and the energy by which the perfect crystal traps a carrier, which therefore compares only roughly with the energies here.", "The level (+2/0) takes more than one electron at once (negative U), and there the charge +1 lies 0.23 eV higher.", "At a charge of +2, it has 3 N at 1.27 to 1.39 Å, where Al had 4 N at 1.86 to 1.96 Å, and lies 0.5 Å off the site, and one Al atom has moved 0.7 Å away from the defect's site. At a charge of 0, it has 2 N at 1.31 to 1.34 Å, where Al had 4 N at 1.86 to 1.96 Å, and lies 1.2 Å off the site. At a charge of −1, with one unpaired electron and 55% of the atoms' spin on one N, it has 2 N at 1.38 to 1.42 Å, where Al had 4 N at 1.86 to 1.96 Å, and lies 1.1 Å off the site. At a charge of −3, with one unpaired electron and 75% of the atoms' spin on two N, it has 1 N at 1.37 Å, where Al had 4 N at 1.86 to 1.96 Å, and lies 1.5 Å off the site. At a charge of −4, it has 1 N at 1.45 Å, where Al had 4 N at 1.86 to 1.96 Å, and lies 1.4 Å off the site.", "These energies put the crystal 157 meV per atom above its competing phases of other formulas, so it is taken as level with them, which narrows the chemical potentials' range or fixes them.", "At a charge of −1 the defect can capture a hole from the valence-band top, which frees 2.94 eV. The atoms then move, by 1.2 amu^½ Å in mass-weighted distance, and give 0.72 eV to phonons, so the emission peaks at 2.21 eV. Of that relaxation, 0.20 eV is the correction for the cell's size, mostly for the ions' polarisation beyond it. The motion and its forces are only those within the cell. By the forces that set off that motion, the phonons' mean energy is 91 meV, and so the Huang–Rhys factor is 7.9. That makes the band 0.61 eV wide at half its height in the cold, and 0.62 eV at 300 K. The two states' parabolas cross 1.7 eV up, which is the classical barrier to capture without light. Any error in HSE06's gap passes into these energies. Stiff modes rule the phonons' mean energy, so the Huang–Rhys factor is a lower bound. The hole is taken from its band's edge, though by this method it first traps itself in this crystal, by perhaps 0.29 eV, which would lower the zero-phonon line by as much. In our tests in GaN, this method's emission peaks were 0.15 to 0.9 eV too low.", "The closed shell at a charge of −2 came out unstable beside a stable open one, from whose structure it wasn't started. So a lower form or spin of it may have been missed, and its energy and levels aren't settled. A separate search, for the crystal's doping limits, found this defect lower, with a formation energy at the valence-band top of 3.24 eV at a charge of +3, 16.78 eV at −3, 21.46 eV at −4 and 31.05 eV at −6 (for a charged state, that is VASP's energy plus the two codes' difference in this study), though perhaps on another site. So a stable charge or a level may be missing or wrong here.", "These numbers aren't settled, and are only for information. The charges that came out stable are +2, 0, −1, −3 and −4. With the Fermi level at the valence-band top, the formation energy came out at 13.78 eV at a charge of −2. Counted from the valence-band top, the runs put the level (−1/−3) at 3.71 eV.", "N₂ is taken as no richer than at 1000 K and 1 bar, and all else is at 0 K. No growth is in equilibrium with so unstable a crystal. Its own atoms' chemical potentials are on average 0.16 eV higher than those that are used, and one element's may be several times that, which would shift the formation energies, but not the levels.", "The size correction reaches 3.7 eV, so the energy at a charge of −3 and −4 is less sure. Its structure at a charge of −2 isn't described here, and may differ by bonds that are broken or made. Only the nearest neighbours are listed, so longer bonds may be left out. HSE06 often makes so wide a gap too narrow, by a few tenths of an eV or, in the widest, by over 2 eV, so levels may lie further from one edge or both than is given, and one just inside the true gap may be missed. The edges' error also passes into the formation energies of charged states, and of those with a shallow or localised carrier."]}, "run_times": {"this_property": ["Our DFT code, r²SCAN single point, 9 runs: from 5 s (8 atoms, 96 k-points) to 39 s (72 atoms, 1 k-point) on 4 vCPUs, summing to 3.1 min.", "Our DFT code, HSE06 single point with band energies (8 atoms, 72 k-points, bands at 6 k-points): 33 s on 16 vCPUs (AMD EPYC).", "Our DFT code, r²SCAN single point with band energies (8 atoms, 225 k-points, bands at 4 k-points): 9 s on 4 vCPUs (AMD EPYC).", "Our DFT code, r²SCAN DFPT Γ-point phonons, permittivity and Born charges with their ground state (8 atoms, 96 k-points, further k-points of its own for the field's response): 12 s on 16 vCPUs (AMD EPYC).", "pydefect, finite-size charge corrections, 30 runs: 2 to 4 s each on 4 vCPUs (Intel Xeon), summing to 71 s.", "Its runs, timed or not, include those on the perfect crystal, and any on an element, but not those behind its hull of competing phases."]}}